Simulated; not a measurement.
{"formula": "RbCdZrF7", "space_group": "Cmcm", "property": "electric field gradients and quadrupole couplings", "method": {"name": "r²SCAN", "program": "dft", "known_error": "In our tests on 74 crystals, 83 quadrupole couplings of various elements lay typically 10% from the measured ones, and within 25% four times in five, though small ones can be far off."}, "notes": ["The gradients are for atoms at rest. Vzz is the tensor's principal value of largest size. A coupling is the size of eQVzz/h, for the isotope's tabulated quadrupole moment Q (Stone, IAEA, INDC(NDS)-0833, 2021). A site's number counts its element's sites in the structure's order.", "The remaining notes are on the crystal's structure and ground state.", "The gap of a halide in r²SCAN is typically 25 to 35% too narrow, by our tests."], "caution": "Some of these results are doubtful; see the notes after them.", "structure": {"cell": {"a": 6.825, "b": 11.088, "c": 8.524}, "sites": [["Rb", "4a", 0, 0, 0], ["Cd", "4c", 0, 0.3082, 0.25], ["Zr", "4c", 0, 0.6939, 0.25], ["F", "4c", 0, 0.51, 0.25], ["F", "8f", 0, 0.2948, 0.5132], ["F", "8g", 0.1775, 0.8498, 0.25], ["F", "8g", 0.2047, 0.1419, 0.25]], "relaxed_in": "r²SCAN", "starting_structure": "a calculated one from the Materials Project"}, "values": {"sites": {"Rb": {"Vzz_1e21_V_per_m2": -4.32, "asymmetry": 0.62, "Vzz_axis": "at 39° to its shortest bond (to F)", "isotope": "87Rb", "quadrupole_coupling_size_MHz": 14.0, "highest_NQR_line_MHz": 7.41}, "Cd": {"Vzz_1e21_V_per_m2": -4.27, "asymmetry": 0.97}, "Zr": {"Vzz_1e21_V_per_m2": 2.17, "asymmetry": 0.98, "isotope": "91Zr", "quadrupole_coupling_size_MHz": 9.21, "highest_NQR_line_MHz": 2.44}, "F1": {"Vzz_1e21_V_per_m2": 8.45, "asymmetry": 0.75}, "F2": {"Vzz_1e21_V_per_m2": 6.0, "asymmetry": 0.07}, "F3": {"Vzz_1e21_V_per_m2": 4.83, "asymmetry": 0.15}, "F4": {"Vzz_1e21_V_per_m2": 4.56, "asymmetry": 0.36}}}, "ground_state": {"method": "r²SCAN", "program": "dft", "energy_above_hull_meV_per_atom": 2, "magnetic_order": "none"}, "notes_on_the_results": {"notes": ["Where the asymmetry is near 1, Vzz's sign and axis say little."]}, "run_times": {"this_property": ["r²SCAN single point with electric field gradients (20 atoms, 144 k-points): 30 s on 4 vCPUs (AMD EPYC)."]}}